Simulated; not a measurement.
{"material": "P4/mmm SrNb₄O₆(001) on Fm-3m Ca(100)", "family": "joints between two conductors", "design": {"substrate": "Ca", "film": "SrNb4O6", "fit": 1}, "method": "One abrupt interface between two stoichiometric slabs in vacuum, at 0 K, with the film strained to the substrate. Indices are on the axes of each space group's standard setting. Each crystal was relaxed beforehand in r²SCAN+rVV10 in VASP. The learned potential PET-MAD ranked its faces and endings, and with D3 chose the arrangement, and but for magnetic metals and some other magnets set the film's thinning and inner displacements and each slab's far face, which DFT holds as they are. r²SCAN+rVV10 in our DFT code (PAW, 480 eV, dipole correction) relaxed up to 6 Å on each side of the interface, and the same atoms of each slab alone, for up to three pairs of endings. The values are those of the pair with the highest work of separation less the cost of its two cuts, which is the potential's less what the bare slabs gain in DFT.", "check_against_measurements": {"summary": "The works were compared with published values for 30 pairs. The 6 pairs of solid elements, whose values rest on estimated surface energies, were 0.27 J/m² off (root mean square), but the 24 of a metal on a carbide, nitride or boride, mostly measured as liquid drops and then raised by 28% (the median by which the solid metals' calculated surface energies exceed their liquids' measured surface tensions), were 1.3 J/m² too high on average, and their differences hardly beat predicting none (1.15 against 1.26 J/m²). The work functions of 41 faces, nearly all of elements, were 0.31 eV off, and 0.11 eV too low on average. Works between other compounds, and the distance, are unchecked. About a fifth of the library was added after this comparison: most of its magnets, ordered alloys and semimetals, every crystal of over 24 atoms, and those with Pr, Nd or a noble gas.", "properties": {"work of separation": {"bar": "missed, with an error in a change of 1.18 J/m², against a bar of 0.45 and 1.44 for predicting no change", "least_change_taken_as_resolved": "1.45 J/m²"}, "contact potential": {"bar": "missed, with an error in a change of 0.41 eV, against a bar of 0.30 and 0.82 for predicting no change", "least_change_taken_as_resolved": "0.45 eV"}}}, "warnings": ["Nothing tests how far the two crystals would react in time, or whether this interface could be grown. Other faces, endings or oxygen contents can give very different values."], "caution": "Some of these results are doubtful; see the notes after them.", "substrate": {"formula": "Ca", "space_group": "Fm-3m", "lattice_lengths_A": [5.555, 5.555, 5.555], "face": "(100)", "cells_in_the_ending": 1, "outer_planes_before_relaxing": "Ca, Ca at 2.8 Å", "bare_work_function_eV": 2.85}, "film": {"formula": "SrNb4O6", "space_group": "P4/mmm", "lattice_lengths_A": [4.162, 4.162, 16.19], "face": "(001)", "cells_in_the_ending": 1, "outer_planes_before_relaxing": "NbO₂, Nb₂O at 2.2 Å", "on_the_relaxed_bare_face": "each element's outermost atom lies at a depth of 0.0 Å for O, 0.1 Å for Nb and 10.2 Å for Sr", "note": "The lattice lengths are the unstrained crystal's, and the bare levels the strained film's.", "bare_work_function_eV": 2.97}, "fit": "8 cells of SrNb₄O₆(001) on 9 of Ca(100), with [1-10] along [011], in 138.9 Å² and 221 atoms; the film is strained by +0.1% and +0.1% in the plane and +0.1% along its normal", "values": {"work_of_separation_J_per_m2": 1.55, "shortest_distance_across_A": 2.33, "contact_potential_eV": 0.13}, "standard_errors": {}, "definitions": {"work_of_separation_J_per_m2": "The energy to part the interface into two relaxed slabs, with the film still strained.", "shortest_distance_across_A": "The shortest distance between an atom of the substrate and one of the film.", "contact_potential_eV": "The film's work function less the substrate's, on the bare faces that join."}, "search": ["the learned potential PET-MAD, with D3's dispersion, relaxed 32 placings of 2 pairs of endings, and has a work of separation of 1.67 J/m² for this one", "SrNb₄O₆ ends, before relaxing and in one cell of its face, in NbO₂, Nb₂O at 2.2 Å"], "other_endings": ["in the same DFT with SrNb₄O₆ ending in SrO, NbO₂ at 2.0 Å, which ranks 0.69 J/m² behind: contact potential −1.85 eV and work of separation 0.84 J/m², with a bare work function of 0.99 eV for SrNb₄O₆ and O–Ca nearest across (its joined cell's furthest atom, of Ca, moved 1.48 Å; less sure, for a rearranged joined cell and a slab that may have changed form)"], "bonding": "shortest distance across 2.33 Å (O–Ca, the film's atom first); contacts within 1.17 times their covalent radii and 0.7 Å of both atoms' shortest: O–Ca 14.4 per nm² at 2.33–2.50 Å, Nb–Ca 3.6 per nm² at 3.00–3.55 Å", "structure": {"cell_A": [[11.784, 0.0, 0.0], [0.0, 11.784, 0.0], [0.0, 0.0, 40.96]], "symbols": "Ca Ca Ca Ca Ca Ca Ca Ca Ca Ca Ca Ca Ca Ca Ca Ca Ca Ca Ca Ca Ca Ca Ca Ca Ca Ca Ca Ca Ca Ca Ca Ca Ca Ca Ca Ca Ca Ca Ca Ca Ca Ca Ca Ca Ca Sr O Nb O O O Sr O O Nb Nb Nb O Nb O O O Nb Nb Nb O O Sr O Nb O O O Sr O O Nb Nb Nb O Nb O O O Nb Nb Nb O O Sr O Nb O O O Sr O O Nb Nb Nb O Nb O O O Nb Nb Nb O O Sr O Nb O O O Sr O O Nb Nb Nb O Nb O O O Nb Nb Nb O O Sr O Nb O O O Sr O O Nb Nb Nb O Nb O O O Nb Nb Nb O O Sr O Nb O O O Sr O O Nb Nb Nb O Nb O O O Nb Nb Nb O O Sr O Nb O O O Sr O O Nb Nb Nb O Nb O O O Nb Nb Nb O O Sr O Nb O O O Sr O O Nb Nb Nb O Nb O O O Nb Nb Nb O O", "substrate_atoms": 45, "positions_from_the_learned_potential_A": [[11.78, 11.78, 6.72], [1.96, 1.96, 9.4], [0.0, 0.0, 12.16], [2.1, 2.1, 14.86], [11.78, 11.78, 16.58], [11.78, 3.92, 6.72], [1.96, 5.89, 9.4], [-0.0, 3.93, 12.16], [1.88, 5.89, 14.99], [11.78, 3.0, 18.65], [11.78, 7.85, 6.72], [1.96, 9.82, 9.4], [-0.0, 7.86, 12.16], [2.1, 9.69, 14.85], [11.78, 8.77, 18.64], [3.93, 11.78, 6.72], [5.89, 1.96, 9.4], [3.93, -0.0, 12.16], [5.89, 1.89, 14.98], [3.0, 11.78, 18.64], [3.93, 3.92, 6.72], [5.89, 5.89, 9.4], [3.93, 3.93, 12.16], [5.89, 5.9, 14.85], [4.09, 4.1, 17.58], [3.93, 7.85, 6.72], [5.89, 9.82, 9.4], [3.93, 7.86, 12.16], [5.89, 9.9, 14.98], [4.08, 7.7, 17.58], [7.85, 11.78, 6.72], [9.82, 1.96, 9.4], [7.86, -0.0, 12.16], [9.69, 2.1, 14.86], [8.77, 11.78, 18.65], [7.85, 3.92, 6.72], [9.82, 5.89, 9.4], [7.86, 3.93, 12.16], [9.9, 5.89, 14.98], [7.7, 4.09, 17.58], [7.85, 7.85, 6.72], [9.82, 9.82, 9.4], [7.86, 7.86, 12.16], [9.69, 9.68, 14.86], [7.69, 7.69, 17.58], [8.86, 5.89, 33.89], [8.8, 2.91, 34.24], [8.84, 2.93, 32.3], [10.31, 4.4, 32.3], [7.37, 4.41, 32.3], [8.82, 2.92, 30.35], [8.85, 5.89, 30.13], [10.31, 4.41, 28.41], [7.37, 4.41, 28.41], [8.84, 2.93, 28.24], [10.31, 4.41, 26.29], [7.36, 4.41, 26.29], [8.84, 5.88, 26.2], [8.82, 2.94, 24.2], [10.3, 4.41, 24.16], [7.36, 4.41, 24.14], [8.83, 5.88, 22.15], [10.32, 4.43, 22.02], [7.33, 4.43, 21.97], [8.86, 2.91, 20.12], [10.36, 4.35, 19.89], [7.39, 4.39, 19.85], [2.97, 5.89, 33.89], [2.91, 2.91, 34.24], [2.95, 2.93, 32.3], [4.41, 4.4, 32.3], [1.48, 4.41, 32.3], [2.93, 2.92, 30.35], [2.95, 5.89, 30.13], [4.41, 4.41, 28.41], [1.47, 4.41, 28.41], [2.94, 2.93, 28.24], [4.42, 4.41, 26.29], [1.47, 4.41, 26.29], [2.94, 5.88, 26.2], [2.95, 2.94, 24.2], [4.41, 4.41, 24.14], [1.47, 4.41, 24.16], [2.95, 5.88, 22.15], [4.44, 4.44, 21.97], [1.46, 4.43, 22.02], [2.92, 2.91, 20.12], [4.39, 4.39, 19.85], [1.41, 4.35, 19.89], [5.91, 2.94, 33.89], [5.86, 11.75, 34.24], [5.89, 11.77, 32.3], [7.36, 1.45, 32.3], [4.42, 1.47, 32.3], [5.88, 11.76, 30.35], [5.9, 2.94, 30.13], [7.36, 1.46, 28.41], [4.42, 1.46, 28.41], [5.89, 11.77, 28.24], [7.36, 1.46, 26.29], [4.42, 1.46, 26.29], [5.89, 2.93, 26.2], [5.89, 11.77, 24.14], [7.35, 1.47, 24.16], [4.41, 1.46, 24.16], [5.89, 2.94, 22.15], [7.33, 1.45, 22.02], [4.44, 1.44, 22.02], [5.89, 11.78, 20.1], [7.42, 1.41, 19.9], [4.36, 1.41, 19.89], [8.86, 11.78, 33.89], [8.8, 8.8, 34.24], [8.84, 8.83, 32.3], [10.31, 10.29, 32.3], [7.37, 10.3, 32.3], [8.82, 8.81, 30.35], [8.85, 11.78, 30.13], [10.31, 10.3, 28.41], [7.37, 10.3, 28.41], [8.84, 8.82, 28.24], [10.31, 10.3, 26.29], [7.36, 10.3, 26.29], [8.84, 11.77, 26.2], [8.82, 8.82, 24.2], [10.3, 10.3, 24.16], [7.36, 10.3, 24.16], [8.83, 11.77, 22.19], [10.32, 10.32, 22.04], [7.34, 10.31, 22.02], [8.86, 8.86, 20.12], [10.31, 10.31, 19.85], [7.42, 10.36, 19.89], [0.02, 2.94, 33.89], [11.75, 11.75, 34.24], [0.0, 11.77, 32.3], [1.47, 1.45, 32.3], [10.32, 1.47, 32.3], [11.77, 11.76, 30.35], [0.01, 2.94, 30.13], [1.47, 1.46, 28.41], [10.31, 1.46, 28.41], [11.78, 11.77, 28.24], [1.47, 1.46, 26.29], [10.31, 1.46, 26.29], [11.78, 2.93, 26.2], [11.78, 11.77, 24.14], [1.47, 1.47, 24.16], [10.3, 1.46, 24.16], [11.78, 2.94, 22.19], [1.45, 1.44, 22.04], [10.33, 1.44, 22.04], [11.78, 11.78, 20.07], [1.46, 1.46, 19.86], [10.31, 1.46, 19.85], [2.97, 11.78, 33.89], [2.91, 8.8, 34.24], [2.95, 8.83, 32.3], [4.41, 10.29, 32.3], [1.48, 10.3, 32.3], [2.93, 8.81, 30.35], [2.95, 11.78, 30.13], [4.41, 10.3, 28.41], [1.47, 10.3, 28.41], [2.94, 8.82, 28.24], [4.42, 10.3, 26.29], [1.47, 10.3, 26.29], [2.94, 11.77, 26.2], [2.95, 8.82, 24.2], [4.41, 10.3, 24.16], [1.47, 10.3, 24.16], [2.95, 11.77, 22.19], [4.44, 10.31, 22.02], [1.45, 10.32, 22.04], [2.92, 8.86, 20.12], [4.35, 10.37, 19.89], [1.46, 10.31, 19.85], [5.91, 8.84, 33.89], [5.86, 5.86, 34.24], [5.89, 5.88, 32.3], [7.36, 7.35, 32.3], [4.42, 7.36, 32.3], [5.88, 5.87, 30.35], [5.9, 8.84, 30.13], [7.36, 7.35, 28.41], [4.42, 7.35, 28.41], [5.89, 5.88, 28.24], [7.36, 7.35, 26.29], [4.42, 7.35, 26.29], [5.89, 8.82, 26.2], [5.89, 5.88, 24.09], [7.36, 7.35, 24.14], [4.41, 7.35, 24.14], [5.89, 8.82, 22.15], [7.33, 7.33, 21.97], [4.44, 7.32, 21.97], [5.89, 5.89, 19.96], [7.38, 7.38, 19.85], [4.39, 7.39, 19.84], [0.02, 8.84, 33.89], [11.75, 5.86, 34.24], [0.0, 5.88, 32.3], [1.47, 7.35, 32.3], [10.32, 7.36, 32.3], [11.77, 5.87, 30.35], [0.01, 8.84, 30.13], [1.47, 7.35, 28.41], [10.31, 7.35, 28.41], [11.78, 5.88, 28.24], [1.47, 7.35, 26.29], [10.31, 7.35, 26.29], [11.78, 8.82, 26.2], [11.78, 5.88, 24.14], [1.47, 7.35, 24.16], [10.3, 7.35, 24.16], [11.78, 8.82, 22.19], [1.45, 7.33, 22.02], [10.33, 7.32, 22.02], [11.78, 5.89, 20.11], [1.41, 7.42, 19.9], [10.37, 7.42, 19.89]], "relaxed_positions_A": [[11.78, 11.78, 6.72], [1.96, 1.96, 9.4], [0.0, 0.0, 12.16], [2.12, 2.11, 14.86], [11.78, 11.78, 16.51], [11.78, 3.92, 6.72], [1.96, 5.89, 9.4], [0.0, 3.93, 12.16], [1.87, 5.89, 14.98], [11.78, 2.98, 18.58], [11.78, 7.85, 6.72], [1.96, 9.82, 9.4], [0.0, 7.86, 12.16], [2.12, 9.67, 14.86], [11.78, 8.78, 18.58], [3.93, 11.78, 6.72], [5.89, 1.96, 9.4], [3.93, 0.0, 12.16], [5.89, 1.87, 14.98], [2.99, 11.78, 18.58], [3.93, 3.92, 6.72], [5.89, 5.89, 9.4], [3.93, 3.93, 12.16], [5.89, 5.89, 14.83], [4.1, 4.1, 17.56], [3.93, 7.85, 6.72], [5.89, 9.82, 9.4], [3.93, 7.86, 12.16], [5.89, 9.92, 14.98], [4.1, 7.69, 17.56], [7.85, 11.78, 6.72], [9.82, 1.96, 9.4], [7.86, 0.0, 12.16], [9.67, 2.11, 14.86], [8.79, 11.78, 18.58], [7.85, 3.92, 6.72], [9.82, 5.89, 9.4], [7.86, 3.93, 12.16], [9.91, 5.89, 14.98], [7.69, 4.1, 17.56], [7.85, 7.85, 6.72], [9.82, 9.82, 9.4], [7.86, 7.86, 12.16], [9.67, 9.67, 14.86], [7.68, 7.69, 17.56], [8.86, 5.89, 33.86], [8.8, 2.91, 34.21], [8.84, 2.94, 32.27], [10.31, 4.4, 32.27], [7.37, 4.42, 32.27], [8.82, 2.92, 30.32], [8.85, 5.89, 30.1], [10.31, 4.41, 28.38], [7.36, 4.41, 28.39], [8.83, 2.94, 28.21], [10.31, 4.41, 26.26], [7.36, 4.41, 26.26], [8.83, 5.88, 26.17], [8.82, 2.95, 24.14], [10.31, 4.41, 24.14], [7.36, 4.41, 24.11], [8.83, 5.88, 22.09], [10.31, 4.42, 22.01], [7.36, 4.41, 21.95], [8.85, 2.92, 20.06], [10.38, 4.34, 19.91], [7.38, 4.39, 19.85], [2.97, 5.89, 33.86], [2.91, 2.91, 34.21], [2.95, 2.94, 32.27], [4.41, 4.4, 32.27], [1.48, 4.42, 32.27], [2.93, 2.92, 30.32], [2.95, 5.89, 30.1], [4.41, 4.41, 28.38], [1.47, 4.41, 28.39], [2.94, 2.94, 28.21], [4.42, 4.41, 26.26], [1.47, 4.41, 26.26], [2.94, 5.88, 26.17], [2.95, 2.95, 24.14], [4.42, 4.41, 24.11], [1.47, 4.41, 24.14], [2.95, 5.88, 22.09], [4.42, 4.41, 21.95], [1.47, 4.42, 22.01], [2.93, 2.92, 20.06], [4.4, 4.39, 19.85], [1.4, 4.34, 19.91], [5.91, 2.95, 33.86], [5.85, 11.75, 34.21], [5.89, 11.78, 32.27], [7.36, 1.46, 32.27], [4.42, 1.47, 32.27], [5.88, 11.76, 30.32], [5.9, 2.95, 30.1], [7.36, 1.47, 28.38], [4.42, 1.46, 28.39], [5.89, 11.77, 28.21], [7.36, 1.47, 26.26], [4.42, 1.46, 26.26], [5.89, 2.94, 26.17], [5.89, 11.78, 24.15], [7.36, 1.47, 24.14], [4.42, 1.47, 24.14], [5.89, 2.95, 22.09], [7.35, 1.47, 22.01], [4.43, 1.47, 22.01], [5.89, 11.78, 20.03], [7.43, 1.39, 19.91], [4.35, 1.39, 19.91], [8.86, 11.79, 33.86], [8.8, 8.81, 34.21], [8.84, 8.83, 32.27], [10.31, 10.3, 32.27], [7.37, 10.31, 32.27], [8.82, 8.82, 30.32], [8.85, 11.78, 30.1], [10.31, 10.3, 28.38], [7.36, 10.3, 28.39], [8.83, 8.83, 28.21], [10.31, 10.3, 26.26], [7.36, 10.3, 26.26], [8.83, 11.77, 26.17], [8.82, 8.82, 24.14], [10.3, 10.3, 24.15], [7.36, 10.3, 24.14], [8.83, 11.78, 22.12], [10.31, 10.31, 22.04], [7.35, 10.3, 22.01], [8.85, 8.85, 20.06], [10.31, 10.31, 19.91], [7.43, 10.37, 19.91], [0.02, 2.95, 33.86], [11.75, 11.75, 34.21], [0.0, 11.78, 32.27], [1.47, 1.46, 32.27], [10.32, 1.47, 32.27], [11.77, 11.76, 30.32], [0.01, 2.95, 30.1], [1.47, 1.47, 28.38], [10.31, 1.46, 28.39], [11.78, 11.77, 28.21], [1.47, 1.47, 26.26], [10.31, 1.46, 26.26], [11.78, 2.94, 26.17], [11.78, 11.78, 24.16], [1.47, 1.47, 24.15], [10.3, 1.47, 24.15], [11.78, 2.94, 22.12], [1.47, 1.46, 22.04], [10.31, 1.46, 22.04], [11.78, 11.78, 20.06], [1.46, 1.46, 19.91], [10.31, 1.46, 19.91], [2.97, 11.79, 33.86], [2.91, 8.81, 34.21], [2.95, 8.83, 32.27], [4.41, 10.3, 32.27], [1.48, 10.31, 32.27], [2.93, 8.82, 30.32], [2.95, 11.78, 30.1], [4.41, 10.3, 28.38], [1.47, 10.3, 28.39], [2.94, 8.83, 28.21], [4.42, 10.3, 26.26], [1.47, 10.3, 26.26], [2.94, 11.77, 26.17], [2.95, 8.82, 24.14], [4.42, 10.3, 24.14], [1.47, 10.3, 24.15], [2.95, 11.78, 22.12], [4.43, 10.3, 22.01], [1.47, 10.31, 22.04], [2.92, 8.85, 20.06], [4.35, 10.37, 19.91], [1.46, 10.31, 19.91], [5.91, 8.84, 33.86], [5.85, 5.86, 34.21], [5.89, 5.88, 32.27], [7.36, 7.35, 32.27], [4.42, 7.36, 32.27], [5.88, 5.87, 30.32], [5.9, 8.84, 30.1], [7.36, 7.36, 28.38], [4.42, 7.36, 28.39], [5.89, 5.88, 28.21], [7.36, 7.36, 26.26], [4.42, 7.36, 26.26], [5.89, 8.83, 26.17], [5.89, 5.88, 24.13], [7.36, 7.35, 24.11], [4.42, 7.35, 24.11], [5.89, 8.82, 22.09], [7.36, 7.35, 21.95], [4.42, 7.35, 21.95], [5.89, 5.88, 19.94], [7.38, 7.37, 19.85], [4.4, 7.37, 19.85], [0.02, 8.84, 33.86], [11.75, 5.86, 34.21], [0.0, 5.88, 32.27], [1.47, 7.35, 32.27], [10.32, 7.36, 32.27], [11.77, 5.87, 30.32], [0.01, 8.84, 30.1], [1.47, 7.36, 28.38], [10.31, 7.36, 28.39], [11.78, 5.88, 28.21], [1.47, 7.36, 26.26], [10.31, 7.36, 26.26], [11.78, 8.83, 26.17], [11.78, 5.88, 24.15], [1.47, 7.35, 24.14], [10.31, 7.35, 24.14], [11.78, 8.83, 22.12], [1.47, 7.34, 22.01], [10.31, 7.34, 22.01], [11.78, 5.88, 20.03], [1.4, 7.42, 19.91], [10.38, 7.43, 19.91]], "largest_force_eV_per_A": 0.067}, "notes_on_the_results": {"warnings": ["The joined cell has rearranged, moving an atom of Ca in Ca by 1.3 Å, and another search could end elsewhere."]}, "run_times": ["structure search with the learned potential PET-MAD and D3 (221 atoms): 528 s on 16 vCPUs (Intel Xeon).", "r²SCAN+rVV10 relaxation of a slab in our DFT code, 4 runs (176 to 221 atoms): 233 to 1,823 s each on 16 vCPUs (AMD EPYC).", "r²SCAN+rVV10 single point of a slab in our DFT code (221 atoms): 1,682 s on 60 vCPUs (AMD EPYC).", "r²SCAN+rVV10 relaxation of a slab in our DFT code (45 atoms): 59 s on 16 vCPUs (AMD EPYC).", "r²SCAN+rVV10 single point of a slab in our DFT code (45 atoms): 140 s on 16 vCPUs (AMD EPYC).", "r²SCAN+rVV10 single point of a slab in our DFT code, 3 runs (176 to 221 atoms): 251 to 701 s each on 60 vCPUs (AMD EPYC, Intel Xeon)."]}